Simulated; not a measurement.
{"formula": "AlV4S8", "space_group": "F-43m", "property": "band gap", "method": {"name": "HSE06, without phonons or spin–orbit coupling", "program": "dft", "known_error": "In our tests on 44 magnetic insulators of 3d metals, HSE06 missed the measured gap, mostly an edge of absorption, by 0.7 eV on average, and was usually too wide."}, "notes": ["The least direct gap is taken within one spin.", "HSE06 can open a false gap in a magnetic chalcogenide, pnictide or intermetallic compound of V, Cr, Fe, Co or Ni that is really a metal, or make a real gap far too wide: in one of our tests three times the measured one.", "The remaining notes are on the crystal's structure and ground state.", "Without a U, r²SCAN can turn an insulating sulfide or selenide with moments into a metal, as r²SCAN did GaV₄S₈ in our tests, though most such metals had no gap in HSE06 either.", "r²SCAN can give a metal moments that are too large, or that the real one lacks, and can choose the wrong order."], "caution": "The crystal's structure or ground state is in some doubt; see the notes after the results.", "structure": {"cell": {"a": 9.699}, "sites": [["Al", "4a", 0, 0, 0], ["V", "16e", 0.3939, 0.3939, 0.3939], ["S", "16e", 0.1346, 0.1346, 0.1346], ["S", "16e", 0.6285, 0.6285, 0.6285]], "relaxed_in": "r²SCAN", "starting_structure": "a calculated one from the Materials Project"}, "values": {"band_gap_eV": 0.24, "gap_type": "indirect", "valence_top_at": "W", "conduction_bottom_at": "Γ", "least_direct_gap_eV": 0.99, "least_direct_gap_at": "W"}, "ground_state": {"method": "r²SCAN", "program": "dft", "energy_above_hull_meV_per_atom": 0, "band_gap_eV": 0.0, "magnetic_order": "ferromagnetic"}, "notes_on_the_results": {"notes": ["Both edges belong to the minority spin.", "The remaining notes are on the crystal's structure and ground state.", "The V ions lie on a symmetry axis and, by a rough count from the net moment, may have their d level partly filled, and no run started from a Jahn–Teller distortion that alternates from ion to ion. So r²SCAN could have missed a gap that needs such a distortion, or an order of the orbitals or charges."]}, "run_times": {"this_property": ["HSE06 single point with band energies, 2 runs (13 atoms, 4×4×4 k-mesh, spin-polarised): 60 s (bands at 1 k-point) and 2.1 min (bands at 3 k-points) on 16 vCPUs (AMD EPYC).", "PBEsol+U single point, 6 runs (13 atoms, 16 k-points, spin-polarised): 4 to 21 s each on 4 vCPUs, summing to 73 s.", "PBEsol+U search for the lowest filling of the orbitals (13 atoms, 16 k-points, spin-polarised, light settings): 28 s on 4 vCPUs (AMD EPYC).", "HSE06 single point (13 atoms, 4×4×4 k-mesh, spin-polarised): 34 s on 16 vCPUs (AMD EPYC).", "Together these used 66 vCPU-minutes."]}}